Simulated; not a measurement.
{"film": "amorphous silicon oxycarbide with 9% C and no H", "guest": "La", "method": "Plane-wave PAW DFT in our DFT code, at Γ, in fixed periodic cells with one added atom of the guest. Many starts were proposed by a learned potential, and r²SCAN found every structure here, with a cutoff of 330 eV, coarse grids and a held total spin. Energies are single points at those structures, with a free spin and the program's search for lower electronic states, in r²SCAN, r²SCAN+rVV10 and PBEsol at 570 eV, and in HSE06 and DD-PBE0 at 510 eV. (The cutoffs are smooth, and the program's warnings quote their upper ends, 10% higher.) Another method may prefer another site, spin or path than r²SCAN's. DD-PBE0 is PBE0 with 1/ε∞ of exact exchange, here 0.39. A full shell with a wide gap was tested for a magnetic state only in r²SCAN. There is no spin–orbit coupling, and no thermal or zero-point term. A cell's highest filled and lowest empty Kohn–Sham levels are given where they lie at the guest, shifted for its images, which can put them outside the gap.", "cells": "The film is modelled by 5 periodic cells, with no surface, which were chosen from 12 for a low energy and a wide gap. Each was built from chosen groups, with no dangling bond, by Wooten, Winer and Weaire's bond switching on our own rough springs, at a chosen 2.3 g/cm³, so its chemistry is assumed, and a deposited film has more defects. The learned potential PET-MAD-S 1.6 then relaxed each, with or without a brief anneal, and kept whichever of 50 or more local disturbances lowered it, and r²SCAN+rVV10 relaxed it to zero stress. This record uses 3 of them.", "check_against_measurements": "We found no measured energy of solution or charge level to check these against. Ten ions' bonds in silica, two silicate glasses and As₂Se₃ were a mean of 3.7% from those in X-ray absorption, and mostly too long, which missed our mark of 3%. The measured ions have compensating charges nearby, which these lack, and six are in a glass of another composition.", "known_errors": "Cells scatter by a median 0.14 eV, and in 10 trials another seed's first search moved the stablest energy by a mean of 0.15 eV (each about 6% of a typical one), and at worst by 0.65 eV. In cells four times as large, 9 energies at charge +1 moved by a mean of 0.02 eV (about 1%), 16 at +2 by 0.10 eV (2%), and 10 at higher charges by 0.25 eV (5%), and at worst by 0.53 eV. About a tenth of charged sites have a potential that is centred away from the guest, and can be further off. VASP's r²SCAN, at the same structures, differed from 21 energies of solution by a mean of 0.04 eV (1.5%). A search twice as hard found a site over 0.1 eV lower for 16 of 81 charges, and ended that much higher for 3. Real films have rarer and deeper sites, and other defects, than a few small cells do, and their density may differ.", "film_alone": {"atoms_in_a_cell": {"Si": 42, "C": 10, "O": 64}, "density_g_per_cm3": 2.38, "r²SCAN_permittivity_at_Γ_as_a_median_of_three_cells": {"static": 4.67, "optical": 2.57}, "gap_at_Γ_eV": {"r²SCAN": 5.34, "r²SCAN+rVV10": 5.29, "PBEsol": 4.69, "HSE06": 6.15, "DD-PBE0": 8.11}}, "definitions": "An energy of solution is that of moving one atom from its own crystal (fcc La, relaxed in each semilocal method on a dense mesh), or from the vacuum, to the lowest site found in a cell. Any electrons go to or from the middle of that method's gap. A real contact sets another Fermi level, and each eV higher adds the charge × 1 eV, so a negative energy needn't mean that the metal dissolves. A charge is the whole cell's, and needn't be the guest's oxidation state. Its images are corrected by Kumagai and Oba's scheme. Charges from 0 to +3 were tried. A learned potential relaxed over 100 starts in a cell, in its voids and its bonds, and at each charge r²SCAN relaxed the lowest few and some others. In cell 3 r²SCAN also started from low sites found there for Y. The guest replaces no atom, so a slow reaction with the film could end lower. A charge has values only if r²SCAN leaves no loose electron, hole or spin in the film in at least half of the cells, though the film's own bonds may take up or give a pair of electrons. A level under 0 or over the gap lies in a band. Two of the film's atoms count as bonded up to 0.33 Å over their covalent radii's sum, unless both are Si, Ge, B or P and they share two or more N, O or C neighbours. A bond is listed as broken or made only if their distance also changes by over 0.5 Å, and a metal's contacts with metals, Si or Ge aren't listed.", "stablest_charge_at_mid-gap": {"r²SCAN": "+1", "r²SCAN+rVV10": "+1", "PBEsol": "+1", "HSE06": "+1", "DD-PBE0": "+1"}, "its_mean_energy_of_solution_eV": {"from_its_crystal": {"r²SCAN": -2.11, "r²SCAN+rVV10": -2.26, "PBEsol": -1.8}, "from_the_free_atom": {"r²SCAN": -6.04, "r²SCAN+rVV10": -6.48, "PBEsol": -6.55, "HSE06": -6.01, "DD-PBE0": -6.08}}, "references'_moments_μB": {"the_free_atom": {"r²SCAN": 3.0, "r²SCAN+rVV10": 3.0, "PBEsol": 1.0, "HSE06": 1.0, "DD-PBE0": 3.0}}, "mean_charge_levels_over_the_valence_edge_eV": {"r²SCAN": {"+3/+1": 1.89, "+1/0": 4.01}, "r²SCAN+rVV10": {"+3/+1": 1.9, "+1/0": 4.0}, "PBEsol": {"+3/+1": 1.66, "+1/0": 3.82}, "HSE06": {"+3/+1": 2.44, "+1/0": 4.67}, "DD-PBE0": {"+3/+1": 3.58, "+1/0": 5.78}}, "methods_agree_on": {"the_stablest_charge": true, "the_sign_from_its_crystal": true, "the_sign_from_the_free_atom": true}, "by_charge": {"0": {"mean_from_its_crystal_eV": {"r²SCAN": -0.77, "r²SCAN+rVV10": -0.9, "PBEsol": -0.33}, "mean_from_the_free_atom_eV": {"r²SCAN": -4.7, "r²SCAN+rVV10": -5.12, "PBEsol": -5.07, "HSE06": -4.41, "DD-PBE0": -4.36}, "r²SCAN_lowest_sites": {"cell 1": {"from_its_crystal_eV": -0.63, "film's_bonds_changed": {"broken": {"Si–O": 2}, "made": {"Si–Si": 1}}, "neighbours_Å": "O 2.16, O 2.21, O 2.59", "guest's_Bader_charge_e": 1.92, "cell's_moment_μB": 1.0, "guest's_Hirshfeld_moment_μB": 0.47, "highest_filled_level": {"over_the_film's_valence_edge_eV": 3.86, "share_on_the_guest": 0.39}, "lowest_empty_level": {"over_the_film's_valence_edge_eV": 5.37, "share_on_the_guest": 0.47}, "atoms_within_3.6_Å_of_the_guest_xyz": "O -1.51 -0.03 1.54; O 1.05 1.20 1.53; O -1.41 2.05 -0.70; Si -2.26 1.05 -1.78; O -1.40 0.28 -2.93; Si 1.68 0.90 2.97"}, "cell 2": {"from_its_crystal_eV": -0.13, "film's_bonds_changed": {"broken": {"Si–O": 1}}, "neighbours_Å": "O 2.17, O 2.67, Si 2.79, O 2.83, O 3.15", "guest's_Bader_charge_e": 1.55, "cell's_moment_μB": 1.0, "guest's_Hirshfeld_moment_μB": 0.7, "highest_filled_level": {"over_the_film's_valence_edge_eV": 4.24, "share_on_the_guest": 0.6}, "atoms_within_3.6_Å_of_the_guest_xyz": "O -1.59 1.13 0.95; O 0.84 2.28 -1.10; Si -1.65 0.02 -2.25; O -0.01 -0.27 -2.82; O 2.48 0.41 -1.89; O 1.83 -2.00 -2.10; Si 1.90 1.87 -2.31; Si -2.84 2.06 0.57"}, "cell 3": {"from_its_crystal_eV": -1.54, "film's_bonds_changed": {"broken": {"Si–C": 2, "Si–O": 1}}, "neighbours_Å": "O 2.29, O 2.61, O 2.62, O 2.66, C 2.69, C 2.75, O 2.75", "guest's_Bader_charge_e": 2.13, "cell's_moment_μB": 1.0, "guest's_Hirshfeld_moment_μB": 0.02, "highest_filled_level": {"over_the_film's_valence_edge_eV": 2.54, "share_on_the_guest": 0.01}, "lowest_empty_level": {"over_the_film's_valence_edge_eV": 4.46, "share_on_the_guest": 0.19}, "atoms_within_3.6_Å_of_the_guest_xyz": "O -0.83 -1.03 -1.87; O -0.95 -1.89 1.53; O 1.39 -0.57 2.16; O -1.58 1.94 -0.91; C -0.10 2.26 1.45; C -2.61 0.12 0.87; O 1.52 -2.29 0.17; Si -2.80 0.75 -0.80; Si -1.40 2.98 0.40; Si 1.93 -2.06 1.75; Si -2.61 -1.56 1.45; O 2.45 2.37 0.16"}}}, "+1": {"mean_from_its_crystal_eV": {"r²SCAN": -2.11, "r²SCAN+rVV10": -2.26, "PBEsol": -1.8}, "mean_from_the_free_atom_eV": {"r²SCAN": -6.04, "r²SCAN+rVV10": -6.48, "PBEsol": -6.55, "HSE06": -6.01, "DD-PBE0": -6.08}, "r²SCAN_lowest_sites": {"cell 1": {"from_its_crystal_eV": -2.23, "charge_correction_in_that_eV": 0.51, "film's_bonds_changed": {"broken": {"Si–O": 2}, "made": {"Si–Si": 1}}, "neighbours_Å": "O 2.09, O 2.11, O 2.52, O 3.27", "guest's_Bader_charge_e": 2.23, "cell's_moment_μB": 0, "lowest_empty_level": {"over_the_film's_valence_edge_eV": 3.72, "share_on_the_guest": 0.92}, "atoms_within_3.6_Å_of_the_guest_xyz": "O 1.10 0.96 1.50; O -1.50 -0.16 1.48; O -1.61 1.75 -0.82; O -1.50 0.16 -2.90; Si -2.51 1.04 -2.02; Si 1.71 0.69 2.98"}, "cell 2": {"from_its_crystal_eV": -1.35, "charge_correction_in_that_eV": 0.46, "film's_bonds_changed": {"broken": {"Si–O": 1}}, "neighbours_Å": "O 2.12, O 2.51, O 2.62, Si 2.82, O 2.95, O 3.29", "guest's_Bader_charge_e": 2.04, "cell's_moment_μB": 0, "highest_filled_level": {"over_the_film's_valence_edge_eV": 0.83, "share_on_the_guest": 0.18}, "lowest_empty_level": {"over_the_film's_valence_edge_eV": 3.44, "share_on_the_guest": 0.9}, "atoms_within_3.6_Å_of_the_guest_xyz": "O -1.56 1.06 0.96; O 0.74 2.20 -0.95; O -0.10 -0.26 -2.61; Si -1.79 -0.02 -2.17; O 2.39 0.36 -1.69; O 1.74 -2.03 -1.93; Si 1.85 1.82 -2.17; Si -2.87 1.99 0.71"}, "cell 3": {"from_its_crystal_eV": -2.76, "charge_correction_in_that_eV": 0.48, "film's_bonds_changed": {"broken": {"Si–C": 2}}, "neighbours_Å": "O 2.51, C 2.52, O 2.56, O 2.65, C 2.68, O 2.73, O 2.83", "guest's_Bader_charge_e": 2.09, "cell's_moment_μB": 0, "highest_filled_level": {"over_the_film's_valence_edge_eV": 0.11, "share_on_the_guest": 0.08}, "lowest_empty_level": {"over_the_film's_valence_edge_eV": 3.55, "share_on_the_guest": 0.83}, "atoms_within_3.6_Å_of_the_guest_xyz": "O 1.34 -0.64 2.02; C -0.14 2.20 1.21; O -1.01 -1.95 1.32; O -1.54 1.81 -1.16; C -2.61 0.04 0.59; O 1.46 -2.32 0.01; O -1.85 -0.62 -2.05; Si -2.70 0.58 -1.12; Si -1.44 2.91 0.14; Si 1.89 -2.14 1.59; O 2.41 2.32 -0.08; Si -2.67 -1.63 1.22; Si 1.48 2.99 1.13"}}}, "+3": {"mean_from_its_crystal_eV": {"r²SCAN": -0.55, "r²SCAN+rVV10": -0.78, "PBEsol": -0.44}, "mean_from_the_free_atom_eV": {"r²SCAN": -4.48, "r²SCAN+rVV10": -4.99, "PBEsol": -5.19, "HSE06": -4.75, "DD-PBE0": -5.13}, "r²SCAN_lowest_sites": {"cell 1": {"from_its_crystal_eV": -0.22, "charge_correction_in_that_eV": 3.31, "film's_bonds_changed": "none", "neighbours_Å": "O 2.38, O 2.43, O 2.45, O 2.59, O 2.61, O 2.77, O 2.87", "guest's_Bader_charge_e": 2.35, "cell's_moment_μB": 0, "lowest_empty_level": {"over_the_film's_valence_edge_eV": 1.04, "share_on_the_guest": 0.96}, "atoms_within_3.6_Å_of_the_guest_xyz": "O 0.95 1.92 -1.03; O -2.09 -1.25 0.08; O 2.06 -0.46 1.25; O 1.10 -2.34 0.07; O -1.23 0.17 -2.30; O 2.06 -0.17 -1.85; O -2.60 1.14 -0.41; Si 1.70 1.34 -2.41; O -0.94 -2.81 -1.51; Si 2.58 -2.00 0.77; Si -3.34 -0.18 0.26; Si -2.46 1.36 -2.04; Si -2.08 -2.83 -0.37; Si 0.56 -3.28 -1.22; O -0.26 3.55 0.39"}, "cell 2": {"from_its_crystal_eV": 0.03, "charge_correction_in_that_eV": 2.84, "film's_bonds_changed": {"broken": {"Si–O": 2}, "made": {"Si–O": 1}}, "neighbours_Å": "O 2.08, O 2.53, O 2.59, O 2.64, O 2.71, O 2.87, O 3.15", "guest's_Bader_charge_e": 2.27, "cell's_moment_μB": 0, "atoms_within_3.6_Å_of_the_guest_xyz": "O 0.16 1.82 -1.01; O -0.86 -1.43 -1.90; O 2.49 0.70 -0.11; O -2.29 0.49 -1.23; O 1.67 -0.59 -2.05; O 2.13 -1.70 0.88; O 0.44 -3.09 -0.44; Si 3.08 -0.35 1.01; Si 2.66 0.69 -1.75; Si -2.27 -0.71 -2.37; Si 0.56 2.27 -2.53; O 2.51 0.26 2.38; Si -0.23 -3.01 -1.94"}, "cell 3": {"from_its_crystal_eV": -1.45, "charge_correction_in_that_eV": 3.11, "film's_bonds_changed": {"broken": {"Si–O": 1}, "made": {"Si–O": 1}}, "neighbours_Å": "O 2.13, O 2.41, O 2.49, O 2.56, O 2.62, O 2.84, O 2.95, O 2.95", "guest's_Bader_charge_e": 2.28, "cell's_moment_μB": 0, "lowest_empty_level": {"over_the_film's_valence_edge_eV": 2.12, "share_on_the_guest": 0.94}, "atoms_within_3.6_Å_of_the_guest_xyz": "O -1.82 -1.10 -0.12; O 0.40 -1.93 1.38; O 0.21 2.41 0.57; O 0.23 -0.60 -2.48; O -1.48 1.06 -1.89; O 0.97 -2.50 -0.93; O 1.52 0.96 2.34; O -1.09 -0.28 2.72; Si 1.64 2.36 1.48; Si -1.25 -0.08 -3.05; O 2.75 1.85 0.37; Si 1.19 -1.95 -2.44; Si -0.29 -1.73 2.87; Si 1.26 -3.09 0.57"}}}}, "charges_with_no_value": {"+2": "In r²SCAN much of the spin lies in the film, away from the guest, in most or all of the cells."}, "run_times": ["the guest's starting places, by geometry alone, 3 runs: 13 s each on 4 vCPUs (AMD EPYC).", "relaxations with a learned potential, and not DFT, 24 runs (117 atoms): 4 to 29 s each on one shared H100.", "relaxations at each charge, in r²SCAN at the searches' cutoff, in our DFT code, 3 runs (117 atoms): 103 to 107 s each on one H200.", "single points in r²SCAN, then r²SCAN+rVV10, then PBEsol, with the search for lower states, in our DFT code, 12 runs (116 to 117 atoms): 46 to 251 s each on 8 vCPUs (AMD EPYC, AMD EPYC 9755, Intel Xeon).", "single points in HSE06, then DD-PBE0, with the search for lower states, in our DFT code, 3 runs (116 atoms): 15 to 24 s each on one H200.", "relaxations of the film with the guest taken out, in r²SCAN at the searches' cutoff, in our DFT code, 4 runs (116 atoms): 294 to 798 s each on 4 vCPUs (AMD EPYC, AMD EPYC 9755, Intel Xeon).", "single points in HSE06, then DD-PBE0, with the search for lower states, in our DFT code, 3 runs (117 atoms): 155 to 928 s each on 16 vCPUs (AMD EPYC, Intel Xeon).", "single points in r²SCAN, with the search for lower states, in our DFT code, 3 runs (116 atoms): 57 to 344 s each on 8 vCPUs (AMD EPYC, AMD EPYC 9755).", "single points in HSE06, then DD-PBE0, with the search for lower states, in our DFT code, 6 runs (117 atoms): 16 to 44 s each on one H100.", "relaxations at each charge, in r²SCAN at the searches' cutoff, in our DFT code, 3 runs (117 atoms): 84 to 642 s each on 4 vCPUs (AMD EPYC 9755).", "the free atom in r²SCAN, in our DFT code (1 atoms): 119 s on 8 vCPUs (AMD EPYC).", "the free atom in r²SCAN+rVV10, in our DFT code (1 atoms): 150 s on 8 vCPUs (AMD EPYC).", "the free atom in PBEsol, in our DFT code (1 atoms): 238 s on 8 vCPUs (AMD EPYC).", "the free atom in HSE06, in our DFT code (1 atoms): 66 s on 8 vCPUs (AMD EPYC).", "the free atom in DD-PBE0, in our DFT code (1 atoms): 709 s on 8 vCPUs (Intel Xeon).", "the guest's own crystal, relaxed in r²SCAN, in our DFT code (1 atoms): 37 s on 8 vCPUs (AMD EPYC).", "the guest's own crystal, relaxed in r²SCAN+rVV10, in our DFT code (1 atoms): 22 s on 8 vCPUs (AMD EPYC).", "the guest's own crystal, relaxed in PBEsol, in our DFT code (1 atoms): 11 s on 8 vCPUs (AMD EPYC)."]}